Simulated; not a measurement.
{"series": "Ta adatoms on metals' fcc (100) faces", "what_changes": "the substrate's metal", "about": "These values are gathered from the members' own records, and the series may have further members that aren't given here. A pair of members is compared in the methods that have both. The methods disagree on it if two put it in opposite orders, each by more than any stated margin, and it's otherwise too close to tell if one is within that margin. Signs are counted likewise. A percentage is null where the mean size is within the margin. Agreement between methods doesn't show that they're right.", "quantities": [{"quantity": "barrier for exchange with a surface atom, in eV", "methods_and_checks": ["Plane-wave PAW in the DFT code. Sites and paths were searched on a learned potential that was corrected to each member's first method, and were converged in every semilocal one, while any hybrid's values are single points. In an exchange the adatom takes a surface atom's place, and that atom becomes the adatom. On flat faces, mostly of metals, r²SCAN+rVV10's barriers have a median error of 26% against 87 measurements, which misses our mark of 20%."], "members": [{"member": "Al(100)", "note": "Its own record lists a doubt, and the adatom is only metastable on the surface.", "r²SCAN+rVV10": 0.15, "PBEsol": 0.099, "RPBE": 0.097}, {"member": "Ni(100)", "RPBE": 0.869, "r²SCAN+rVV10": 1.12}, {"member": "Cu(100)", "note": "Its own record lists a doubt.", "r²SCAN+rVV10": 0.62, "PBEsol": 0.568, "RPBE": 0.43}, {"member": "Rh(100)", "note": "Its own record lists a doubt, and the adatom is only metastable on the surface. A rearranged structure has an adsorption energy of -9.16 eV in r²SCAN+rVV10.", "r²SCAN+rVV10": 1.147, "PBEsol": 1.259, "RPBE": 1.009}, {"member": "Pd(100)", "note": "Its own record lists a doubt, and the adatom is only metastable on the surface. A rearranged structure has an adsorption energy of -10.81 eV in PBEsol.", "PBEsol": 0.256, "r²SCAN+rVV10": 0.17, "RPBE": 0.108}, {"member": "Ir(100)", "r²SCAN+rVV10": 1.286, "PBEsol": 1.42, "RPBE": 1.119}, {"member": "Pt(100)", "note": "Its own record lists a doubt, and the adatom is only metastable on the surface. A rearranged structure has an adsorption energy of -10.73 eV in r²SCAN+rVV10.", "r²SCAN+rVV10": 0.15, "PBEsol": 0.266}], "agreement": {"margin": 0.02, "PBEsol against r²SCAN+rVV10": {"on_each_member's_sign": {"agree": 6, "disagree": 0}, "on_each_pair's_order": {"agree": 12, "disagree": 0, "too_close_to_tell": 3}, "mean_difference": 0.0575, "mean_absolute_difference_as_percent_of_the_mean_size": 15.6, "mean_absolute_difference_in_changes_between_members_as_percent_of_their_mean_size": 16.0}, "RPBE against r²SCAN+rVV10": {"on_each_member's_sign": {"agree": 6, "disagree": 0}, "on_each_pair's_order": {"agree": 14, "disagree": 0, "too_close_to_tell": 1}, "mean_difference": -0.144, "mean_absolute_difference_as_percent_of_the_mean_size": 19.2, "mean_absolute_difference_in_changes_between_members_as_percent_of_their_mean_size": 15.4}}}, {"quantity": "adsorption energy, in eV", "methods_and_checks": ["Plane-wave PAW in the DFT code. Sites and paths were searched on a learned potential that was corrected to each member's first method, and were converged in every semilocal one, while any hybrid's values are single points. An adsorption energy is from the clean slab and the free atom, and is negative where the atom binds. Against 26 measured adsorption energies of metal atoms, nearly all on metals, r²SCAN+rVV10's median error is 26% (0.53 eV; always guessing the measured median gives 15%), and it binds too strongly in 21. That misses our mark of 10%."], "members": [{"member": "Al(100)", "note": "Its own record lists a doubt, and the adatom is only metastable on the surface.", "r²SCAN+rVV10": -5.165, "PBEsol": -6.046, "RPBE": -4.956}, {"member": "fcc Co(100)", "RPBE": -6.225, "r²SCAN+rVV10": -6.082}, {"member": "Ni(100)", "RPBE": -6.539, "r²SCAN+rVV10": -7.228}, {"member": "Cu(100)", "note": "Its own record lists a doubt.", "r²SCAN+rVV10": -4.597, "PBEsol": -5.259, "RPBE": -3.815}, {"member": "Rh(100)", "note": "Its own record lists a doubt, and the adatom is only metastable on the surface. A rearranged structure has an adsorption energy of -9.16 eV in r²SCAN+rVV10.", "r²SCAN+rVV10": -8.901, "PBEsol": -9.425, "RPBE": -7.929}, {"member": "Pd(100)", "note": "Its own record lists a doubt, and the adatom is only metastable on the surface. A rearranged structure has an adsorption energy of -10.81 eV in PBEsol.", "PBEsol": -9.374, "r²SCAN+rVV10": -8.603, "RPBE": -7.8}, {"member": "Ir(100)", "r²SCAN+rVV10": -9.495, "PBEsol": -9.914, "RPBE": -8.443}, {"member": "Pt(100)", "note": "Its own record lists a doubt, and the adatom is only metastable on the surface. A rearranged structure has an adsorption energy of -10.73 eV in r²SCAN+rVV10.", "r²SCAN+rVV10": -9.808, "PBEsol": -10.207, "RPBE": -8.714}], "agreement": {"margin": 0.02, "all methods": {"on_each_member's_sign": {"agree": 8, "disagree": 0}, "on_each_pair's_order": {"agree": 28, "disagree": 0}}, "RPBE against r²SCAN+rVV10": {"on_each_member's_sign": {"agree": 8, "disagree": 0}, "on_each_pair's_order": {"agree": 28, "disagree": 0}, "mean_difference": 0.682, "mean_absolute_difference_as_percent_of_the_mean_size": 9.6, "mean_absolute_difference_in_changes_between_members_as_percent_of_their_mean_size": 20.2}, "PBEsol against r²SCAN+rVV10": {"on_each_member's_sign": {"agree": 6, "disagree": 0}, "on_each_pair's_order": {"agree": 15, "disagree": 0}, "mean_difference": -0.609, "mean_absolute_difference_as_percent_of_the_mean_size": 7.9, "mean_absolute_difference_in_changes_between_members_as_percent_of_their_mean_size": 9.2}}}, {"quantity": "barrier for hopping, in the easiest direction, in eV", "methods_and_checks": ["Plane-wave PAW in the DFT code. Sites and paths were searched on a learned potential that was corrected to each member's first method, and were converged in every semilocal one, while any hybrid's values are single points. A barrier for hopping is the highest saddle on the lowest route that was found from the adatom's lowest site to a copy of it, less that site's energy. On flat faces, mostly of metals, r²SCAN+rVV10's barriers have a median error of 26% against 87 measurements, which misses our mark of 20%."], "members": [{"member": "fcc Co(100)", "RPBE": 0.752, "r²SCAN+rVV10": 0.575}, {"member": "Ni(100)", "RPBE": 1.072, "r²SCAN+rVV10": 1.049}, {"member": "Cu(100)", "note": "Its own record lists a doubt.", "r²SCAN+rVV10": 0.738, "PBEsol": 0.803, "RPBE": 0.719}, {"member": "Rh(100)", "note": "Its own record lists a doubt, and the adatom is only metastable on the surface. A rearranged structure has an adsorption energy of -9.16 eV in r²SCAN+rVV10.", "r²SCAN+rVV10": 1.372, "PBEsol": 1.36, "RPBE": 1.278}, {"member": "Pd(100)", "note": "Its own record lists a doubt, and the adatom is only metastable on the surface. A rearranged structure has an adsorption energy of -10.81 eV in PBEsol.", "PBEsol": 2.063, "r²SCAN+rVV10": 2.033, "RPBE": 1.868}, {"member": "Ir(100)", "r²SCAN+rVV10": 1.592, "PBEsol": 1.555, "RPBE": 1.457}, {"member": "Pt(100)", "note": "Its own record lists a doubt, and the adatom is only metastable on the surface. A rearranged structure has an adsorption energy of -10.73 eV in r²SCAN+rVV10.", "r²SCAN+rVV10": 2.212, "PBEsol": 2.087, "RPBE": 2.017}], "agreement": {"margin": 0.02, "r²SCAN+rVV10 against RPBE": {"on_each_member's_sign": {"agree": 7, "disagree": 0}, "on_each_pair's_order": {"agree": 20, "disagree": 1}, "mean_difference": 0.0583, "mean_absolute_difference_as_percent_of_the_mean_size": 8.8, "mean_absolute_difference_in_changes_between_members_as_percent_of_their_mean_size": 24.7}, "PBEsol against RPBE": {"on_each_member's_sign": {"agree": 5, "disagree": 0}, "on_each_pair's_order": {"agree": 10, "disagree": 0}, "mean_difference": 0.106, "mean_absolute_difference_as_percent_of_the_mean_size": 7.2, "mean_absolute_difference_in_changes_between_members_as_percent_of_their_mean_size": 8.3}}}]}